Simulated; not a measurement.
{"formula": "GeTe", "space_group": "R3m", "property": "point defect", "of": {"defect": "B on Ge's site"}, "method": {"name": "HSE06 supercell at one k-point, with the atoms relaxed from where r²SCAN+rVV10 left them after a search in PBEsol, and corrected for its size, with r²SCAN+rVV10's changes of energy in a larger supercell of 100 atoms", "program": "VASP 6.6.1, with our DFT code for the band gap and the permittivities, our DFT code for the step to the valence-band top and the gap's change on relaxing, and pydefect 0.10.1 for the correction", "known_error": "This sort of defect wasn't checked systematically, but donors' levels deeper than 0.1 eV were 0.3 eV from measured ones on average, and anion vacancies' 0.5 eV; those tests had no larger supercell and no relaxation in the hybrid. This method failed a later check on impurities in Ge, which was that check's only host with a gap under 1 eV. It missed 9 of 19 measured levels, and we allowed at most a fifth. With each missed one put at a band edge, it was off by 31% of the gap on average, and a guess of mid-gap by 24%. That leaves out 11 more, which it hadn't settled or hadn't been run for. Any check of this hybrid's levels against measurement, here or in the notes, used r²SCAN's step from the supercell's highest filled level to the valence-band top. None was repeated with the hybrid's own step, which is used here. That step is calculated in our DFT code, and is taken to be the same in VASP."}, "notes": ["Charges from +1 to −1 were calculated, in a supercell of 50 atoms whose images lie 10.8 Å apart. There, at one mean-value k-point, away from Γ, VASP relaxed 18 defect structures with PBEsol, and then, with r²SCAN+rVV10, the best at each charge that the defect held. A relaxation stops, often at its first step in the second functional, once it is predicted to gain under 4 meV more in the first or 8 meV in the second, and that gain is counted. One that runs out of steps may have up to 50 meV left. The size correction (after Kumagai and Oba) uses a static permittivity of 39 to 104 by axis.", "Only the nearest neighbours are listed, so longer bonds may be left out.", "The remaining notes are on the crystal's structure and ground state.", "A real form can lie above another if it is made at high pressure or temperature. DFT can also misrank two forms, as r²SCAN puts rutile above anatase, and hcp Co above bcc.", "Without spin–orbit coupling, a narrow gap in r²SCAN+rVV10 of a compound of Sb, Te, Hg or Tl can be too wide as well as too narrow."], "caution": "Some of these results are doubtful; see the notes after them.", "structure": {"cell": {"a": 4.172, "c": 10.81}, "sites": [["Ge", "3a", 0, 0, 0], ["Te", "3a", 0, 0, 0.4677]], "relaxed_in": "r²SCAN+rVV10", "starting_structure": "a calculated one from the Materials Project"}, "values": {"host_band_gap_eV": 0.73, "stable_charges": [1, 0, -1], "transition_levels": [{"charges": "+1/0", "above_valence_band_eV": 0.46, "below_conduction_band_eV": 0.26}, {"charges": "0/-1", "above_valence_band_eV": 0.71, "below_conduction_band_eV": 0.01}]}, "ground_state": {"method": "r²SCAN+rVV10", "program": "our DFT code", "energy_above_hull_meV_per_atom": 24, "magnetic_order": "none"}, "notes_on_the_results": {"notes": ["VASP then relaxed the perfect cell and three of the defect's structures in HSE06, on the same lattice but without dispersion forces. The perfect cell's atoms moved by up to 0.01 Å, which gained 0.02 eV, and the defect's structures were given the same moves beforehand. The valence-band top is the perfect cell's highest level, moved by HSE06's own step from its k-point to the true top, and the gap of 0.7 eV is HSE06's by our DFT code. These values leave out spin–orbit coupling, which narrows the ground state's gap by 0.08 eV. The step from the perfect cell's highest filled level to the valence-band top is 0.48 eV, by two HSE06 runs in our DFT code: the relaxed perfect supercell at its one k-point, and the crystal's own cell on a k-mesh, with its atoms given that part of the supercell's moves which keeps the crystal's symmetry. Having only one k-point shifts that level, usually downwards through the exact exchange, and counting the step from it cancels that error.", "With r²SCAN+rVV10, VASP also relaxed the states that are stable or nearly so in a larger supercell, of 100 atoms whose images lie 14.0 Å apart, and corrected them likewise. That changed their energies by −0.26 eV at +1, −0.18 eV at 0 and −0.08 eV at −1. HSE06 wasn't run in that cell, and its energies at those charges are given the same changes.", "As the Fermi level rises through the gap, the defect's charge goes from +1 to 0, then −1. (+1/0) lies 0.46 eV above the valence-band top and 0.26 eV below the conduction-band bottom. (0/−1) lies 0.71 eV above the valence-band top and 0.01 eV below the conduction-band bottom.", "Counting from the valence-band top, the study from r²SCAN+rVV10's energies, in the same gap, has (+1/0) at 0.32 eV; (0/−1) at 0.64 eV.", "At a charge of −1, it has 5 Te at 2.40 to 3.39 Å, where Ge had 6 Te at 2.80 to 3.24 Å (of which 1 Te is now 3.54 Å away), and lies 0.4 Å off the site. At a charge of 0, with one unpaired electron and 58% of the atoms' spin on one B, it has 3 Te at 2.25 Å, where Ge had 6 Te at 2.80 to 3.24 Å (of which 3 Te are now 3.85 Å away), and lies 0.9 Å off the site. At a charge of +1, it has 3 Te at 2.20 Å, where Ge had 6 Te at 2.80 to 3.24 Å (of which 3 Te are now 4.05 to 4.09 Å away), and lies 1.1 Å off the site.", "The defect's own relaxation in HSE06 gained 0.01 eV at +1, 0.01 eV at 0 and 0.01 eV at −1.", "At a charge of +1 at least one starting structure didn't settle, or rearranged the whole cell, and is left out.", "The level (0/−1) lies so near the conduction-band bottom that the charge −1 may not be stable.", "The functionals r²SCAN+rVV10, HSE06 and DD-RSH-CAM agree that this defect can turn positive (a donor level) or negative (an acceptor level), and that it is stable at a charge of +1, 0 and −1. A level counts here however deep it is, and needn't dope the crystal. Of the levels that can be compared, (+1/0) differs most: r²SCAN+rVV10, HSE06 and DD-RSH-CAM put it 44%, 63% and 62% of the way up their gaps, and differ by 19% of the gap. These results aren't independent: each hybrid starts from r²SCAN+rVV10's structures and spins and tries no other charge, and r²SCAN+rVV10 takes HSE06's band edges.", "The remaining notes are on the crystal's structure and ground state.", "The crystal lies 24 meV per atom above another structure of this formula, one from Alexandria in space group R-3m, whose strongest bonds, judged by their lengths, form layers."]}, "run_times": {"this_property": ["Our DFT code, r²SCAN single point, 2 runs (2 atoms): 4 s (9×9×9 k-mesh) and 7 s (196 k-points) on 4 vCPUs (Intel Xeon).", "Our DFT code, r²SCAN single point with band energies, 4 runs (2 atoms): from 4 s (432 k-points, bands at 45 k-points) to 12 s (432 k-points, bands at 249 k-points) on 4 vCPUs, summing to 24 s.", "Our DFT code, HSE06 single point with band energies (2 atoms, 7×7×7 k-mesh, bands at 8 k-points): 24 s on 16 vCPUs (AMD EPYC).", "Our DFT code, r²SCAN DFPT Γ-point phonons, permittivity and Born charges with their ground state (2 atoms, 9×9×9 k-mesh, 18×18×18 k-mesh for the density and further k-points of its own for the field's response): 2.0 min on 4 vCPUs (AMD EPYC).", "pydefect, finite-size charge corrections, 21 runs: 2 to 3 s each on 4 vCPUs, summing to 45 s.", "Our DFT code, HSE06 single point of the perfect supercell for the step to the valence-band top (50 atoms, 1 k-point): 43 s on 16 vCPUs (Intel Xeon).", "Our DFT code, HSE06 single point with band edges, on the relaxed atoms, for the step to the valence-band top (2 atoms, 448 k-points): 36 s on 16 vCPUs (Intel Xeon).", "Our DFT code, HSE06 single point with band edges for the step to the valence-band top (2 atoms, 448 k-points): 7 s on 16 vCPUs (Intel Xeon).", "Its runs, timed or not, include those on the perfect crystal, and the semilocal search for the defect's structures."]}}